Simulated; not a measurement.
{"formula": "HfPdGa2", "space_group": "Cmcm", "property": "relaxed structure and formation energy", "method": {"name": "r²SCAN", "program": "dft", "known_error": "On alloys and other crystals with few anions or none in our tests, it missed measured formation enthalpies by 0.05 eV per atom and volumes by 1.5% on average. Its competing phases and elements may have used any of our builds. Put on one zero, their energies agreed within 0.13 meV per atom in nine of ten, but about one magnetic run in fifty ended in another state."}, "notes": ["A learned potential took the relaxation's first steps, and DFT finished it. No distortion of lower symmetry was looked for, except any that an order of spins or orbitals brings, so the crystal may be unstable against one.", "The values with spin–orbit coupling rest on a further run, with no atom moved. All the others leave it out.", "The hull is built from a list of measured and predicted phases of these elements, in the same method. Most of those were relaxed by a learned potential and then loosely by DFT, which in a few left the potential's cell as it was.", "In our tests the cohesive energies of 22 transition metals missed by 0.4 eV per atom on average, and a compound carries its elements' errors in proportion.", "The states at the Fermi level are averaged over about 0.1 eV.", "The formation energy is relative to hcp Hf, fcc Pd (ferromagnetic in r²SCAN, unlike the real metal; the moments lower that metal by about 10 meV per Pd atom) and α-Ga."], "structure": {"cell": {"a": 4.204, "b": 9.9, "c": 6.321}, "sites": [["Hf", "4c", 0, 0.0772, 0.25], ["Pd", "4c", 0, 0.7927, 0.25], ["Ga", "8f", 0, 0.3766, 0.0483]], "relaxed_in": "r²SCAN", "before_relaxation": {"source": "a calculated one from the Alexandria database", "space_group": "Cmcm", "cell": {"a": 4.238, "b": 9.966, "c": 6.377}, "sites": [["Hf", "4c", 0, 0.0783, 0.25], ["Pd", "4c", 0, 0.794, 0.25], ["Ga", "8f", 0, 0.3765, 0.0473]]}}, "values": {"formation_energy_eV_per_atom": -0.629, "energy_above_hull_meV_per_atom": 16, "cohesive_energy_eV_per_atom": 4.66, "band_gap_eV": 0.0, "states_at_fermi_level_per_eV_per_atom": 0.42, "unenhanced_sommerfeld_coefficient_mJ_per_K2_per_mol_of_atoms": 1.0, "density_g_per_cm3": 10.71, "volume_Å3_per_atom": 16.44, "magnetic_order": "none", "formation_energy_with_spin_orbit_eV_per_atom": -0.626, "band_gap_with_spin_orbit_eV": 0.0, "states_at_fermi_level_with_spin_orbit_per_eV_per_atom": 0.43, "dimensions_of_bonding": 3, "is_polar": false, "nearest_neighbours_Å": {"Ga–Ga": 2.52, "Pd–Ga": 2.52, "Hf–Pd": 2.82}, "neighbours": {"Hf": "5 Pd (1 at 2.82, 2 at 2.99 and 2 at 3.41 Å), 10 Ga (4 at 2.86, 4 at 3.16 and 2 at 3.23 Å) and 2 Hf at 3.51 Å", "Pd": "6 Ga (2 at 2.52 and 4 at 2.59 Å) and 5 Hf (1 at 2.82, 2 at 2.99 and 2 at 3.41 Å)", "Ga": "2 Ga at 2.52 and 2.55 Å, 3 Pd (1 at 2.52 and 2 at 2.59 Å) and 5 Hf (2 at 2.86, 2 at 3.16 and 1 at 3.23 Å)"}, "shortest_distances_of_other_pairs_Å": {"Pd–Pd": 3.89}, "lowest_mixture_of_other_formulas": [{"formula": "Hf2Ga3", "space_group": "Fdd2", "share_of_atoms": 0.417, "formation_energy_eV_per_atom": -0.561, "structure_is_from": "the Materials Project"}, {"formula": "PdGa", "space_group": "P2_13", "share_of_atoms": 0.333, "formation_energy_eV_per_atom": -0.656, "structure_is_from": "the Materials Project"}, {"formula": "HfPdGa", "space_group": "P-62c", "share_of_atoms": 0.25, "formation_energy_eV_per_atom": -0.749, "structure_is_from": "the Materials Project"}], "energy_above_that_mixture_meV_per_atom": 11}, "notes_on_the_results": {"notes": ["The crystal lies 16 meV per atom above another structure of this formula, one from Alexandria in space group Pnma. That structure has a formation energy of −0.645 eV per atom and 16.4 Å³ per atom, and is listed with 16 atoms in its primitive cell. On its own mesh of k-points, that structure's gap is zero in r²SCAN.", "No lower state came from starting with parallel or opposed spins."]}, "run_times": {"relaxation_and_ground_state": ["The learned potential PET-MAD, first guess at the structure, which DFT may not use (8 atoms): 12 s on 4 vCPUs (AMD EPYC).", "r²SCAN single point, 8 runs (8 atoms): from 16 s (240 k-points, light settings) to 46 s (240 k-points, spin-polarised, light settings) on 4 vCPUs (Intel Xeon), summing to 4.6 min.", "r²SCAN single point, 4 runs (16 atoms, spin-polarised, light settings): from 16 s (120 k-points) to 35 s (144 k-points) on 16 vCPUs (Intel Xeon), summing to 1.8 min.", "r²SCAN relaxation, 2 runs (8 atoms): 8 s (300 k-points, 5 steps) and 12 s (648 k-points, 4 steps) on 16 vCPUs (Intel Xeon).", "r²SCAN single point with band energies (8 atoms, 320 k-points, bands at 261 k-points): 19 s on 16 vCPUs (Intel Xeon).", "r²SCAN single point with density of states (8 atoms, 162 k-points, 1,296-point k-mesh for the density of states): 40 s on 4 vCPUs (Intel Xeon).", "r²SCAN+SOC single point with density of states (8 atoms, 162 k-points, 1,296-point k-mesh for the density of states): 39 s on 16 vCPUs (Intel Xeon).", "Together these used 71 vCPU-minutes."]}}